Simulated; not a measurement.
{"formula": "NiAl2S4", "space_group": "P4_122", "property": "relaxed structure and formation energy", "method": {"name": "r²SCAN", "program": "dft", "known_error": "On compounds other than oxides and halides in our tests, it missed measured formation enthalpies by 0.06 eV per atom and volumes by 1.6% on average. Its competing phases and elements may have used any of our builds. Put on one zero, their energies agreed within 0.13 meV per atom in nine of ten, but about one magnetic run in fifty ended in another state."}, "notes": ["A learned potential took the relaxation's first steps, and DFT finished it. No distortion of lower symmetry was looked for, except any that an order of spins or orbitals brings, so the crystal may be unstable against one.", "The hull is built from a list of measured and predicted phases of these elements, in the same method. Most of those were relaxed by a learned potential and then loosely by DFT, which in a few left the potential's cell as it was.", "In our tests the cohesive energies of 22 transition metals missed by 0.4 eV per atom on average, and a compound carries its elements' errors in proportion.", "A label such as Al1 counts that element's sites, in the structure's order.", "The formation energy is relative to ferromagnetic fcc Ni, fcc Al and orthorhombic S₈.", "Its gap is called direct or indirect in the zone of the magnetic cell, which is twice as large as the crystal's primitive cell and folds its bands.", "r²SCAN can choose the wrong magnetic order, or give one to a crystal that really has none."], "caution": "Some of these results are doubtful; see the notes after them.", "values": {"formation_energy_eV_per_atom": -1.044, "energy_above_hull_meV_per_atom": 0, "cohesive_energy_eV_per_atom": 4.42, "band_gap_eV": 1.56, "gap_is_direct": false, "least_direct_gap_eV": 1.64, "density_g_per_cm3": 3.28, "volume_Å3_per_atom": 17.45, "magnetic_order": "antiferromagnetic", "kind_of_order_is_decided_in_this_method": true, "net_moment_μB_per_formula_unit": 0.0, "dimensions_of_bonding": 3, "is_polar": false, "nearest_neighbours_Å": {"Al–S": 2.27, "Ni–S": 2.39}, "neighbours": {"Ni": "6 S (2 at 2.39 and 4 at 2.42 Å) [NiS₆ octahedron, angles 86 to 94°]", "Al1": "6 S (2 at 2.38, 2 at 2.41 and 2 at 2.43 Å) [AlS₆ octahedron, angles 85 to 95°]", "Al2": "4 S (2 at 2.27 and 2 at 2.29 Å) [AlS₄ tetrahedron]", "S1": "2 Al at 2.27 and 2.38 Å and 2 Ni at 2.39 and 2.42 Å", "S2": "3 Al (1 at 2.29, 1 at 2.41 and 1 at 2.43 Å) and 1 Ni at 2.42 Å"}, "shortest_distances_of_other_pairs_Å": {"Ni–Ni": 3.48, "Ni–Al": 3.5, "Al–Al": 3.57}, "lowest_mixture_of_other_formulas": [{"formula": "Al2S3", "space_group": "I4_1/amd", "share_of_atoms": 0.714, "formation_energy_eV_per_atom": -1.244, "structure_is_from": "the Materials Project"}, {"formula": "NiS", "space_group": "P6_3/mmc", "share_of_atoms": 0.286, "formation_energy_eV_per_atom": -0.486}], "energy_above_that_mixture_meV_per_atom": -17}, "structure": {"cell": {"a": 7.008, "c": 9.946}, "sites": [["Ni", "4a", 0, 0.2463, 0], ["Al", "4b", 0.5, 0.2421, 0], ["Al", "4c", 0.2505, 0.2505, 0.375], ["S", "8d", 0.0134, 0.2495, 0.7574], ["S", "8d", 0.2509, 0.4825, 0.9919]], "relaxed_in": "r²SCAN", "before_relaxation": {"source": "a calculated one from the Open Quantum Materials Database", "space_group": "P4_122", "cell": {"a": 7.022, "c": 9.941}, "sites": [["Ni", "4a", 0, 0.2453, 0], ["Al", "4b", 0.5, 0.242, 0], ["Al", "4c", 0.2502, 0.2502, 0.375], ["S", "8d", 0.0142, 0.2481, 0.7587], ["S", "8d", 0.2493, 0.4809, 0.9924]]}}, "notes_on_the_results": {"notes": ["Through its 6 S, Ni shares edges with 2 Ni and 4 Al, and corners with 6 Al. Through its 6 S, Al1 shares edges with 4 Ni and 2 Al, and corners with 6 Al (Al–S–Al 122 to 123°). Through its 4 S, Al2 shares corners with 6 Ni and 6 Al (Al–S–Al 122 to 123°).", "Another structure of this formula, one built by analogy with a form of MnAl₂S₄, in space group Imma, lies 45 meV per atom above the crystal.", "Without a U, the gap in r²SCAN of a compound with moments on an open d shell can be several times too narrow."]}, "run_times": {"relaxation_and_ground_state": ["The learned potential PET-OMat, first guess at the structure, which DFT may not use (28 atoms): 9 s on 4 vCPUs (AMD EPYC).", "r²SCAN single point, 4 runs (28 atoms): from 14 s (36 k-points, light settings) to 31 s (36 k-points, spin-polarised) on 4 vCPUs (AMD EPYC), summing to 92 s.", "r²SCAN single point, 8 runs (spin-polarised): from 13 s (28 atoms, 36 k-points, light settings) to 58 s (56 atoms, 48 k-points) on 16 vCPUs, summing to 2.8 min.", "r²SCAN relaxation, 2 runs (spin-polarised): 23 s (28 atoms, 36 k-points, 5 steps) and 71 s (56 atoms, 48 k-points, 4 steps) on 16 vCPUs (AMD EPYC).", "r²SCAN single point with band energies, 3 runs (56 atoms, 48 k-points, spin-polarised): from 68 s (bands at 16 k-points) to 1.9 min (bands at 31 k-points) on 16 vCPUs (AMD EPYC), summing to 4.5 min.", "Together these used 2.5 vCPU-hours."]}}